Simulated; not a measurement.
{"formula": "Cs2KMn3F12", "space_group": "C2/c", "property": "surface energy and band edges", "of": {"face": "(1 1 1)", "terminations": ["F (out of CsF2), with F at 0.30 Å, CsF (out of CsF2) at 0.49 Å and F at 0.73 Å beneath it as cut", "F (out of CsF2), with CsF (out of CsF2) at 0.34 Å and 2 F at 0.61 Å beneath it as cut"]}, "method": {"name": "r²SCAN+U (U = 1.7 eV on Mn) on a slab", "program": "dft"}, "notes": ["The cut isn't flat, but goes round some atoms.", "The cut breaks 16.1 Cs–F (2.96 to 3.62 Å), 5.4 K–F (2.64 to 3.04 Å) and 3.6 Mn–F (2.14 to 2.17 Å) bonds per nm², besides 0.9 Cs–F (3.70 Å) contacts, for the two new faces together.", "The slab's two sides differ, so its energy and stress are their means, and any pair of numbers is in the order of the terminations.", "With a U, the d or f electrons at a face may have several states, and no other was sought.", "The slab is bare and stoichiometric. A learned potential (PET-OMat) chose its cut.", "The remaining notes are on the crystal's structure and ground state.", "In our tests on five chlorides and bromides, the gap in r²SCAN with a U was up to 1.5 eV too narrow. We have tested no fluoride, whose gap may be several eV too narrow.", "r²SCAN+U can choose the wrong magnetic order, or give one to a crystal that really has none."], "caution": "Some of these results are doubtful; see the notes after them.", "structure": {"cell": {"a": 13.145, "b": 7.61, "c": 12.611, "beta": 108.52}, "sites": [["Cs", "8f", 0.1912, 0.2135, 0.3244], ["K", "4e", 0, 0.7266, 0.25], ["Mn", "4a", 0, 0, 0], ["Mn", "4b", 0, 0.5, 0], ["Mn", "4c", 0.25, 0.25, 0], ["F", "8f", 0.0116, 0.0318, 0.146], ["F", "8f", 0.0519, 0.2327, 0.533], ["F", "8f", 0.0718, 0.4621, 0.1479], ["F", "8f", 0.1246, 0.4474, 0.9616], ["F", "8f", 0.164, 0.0773, 0.0354], ["F", "8f", 0.2015, 0.1842, 0.8526]], "relaxed_in": "r²SCAN+U (U = 1.7 eV on Mn)", "starting_structure": "a calculated one from the Materials Project", "slab": {"atoms": 108, "thickness_A": 16.0, "surface_cell": {"a": 7.59, "b": 14.73, "gamma": 88.7}}}, "values": {"mean_surface_energy_J_per_m2": null, "ionisation_energy_eV": null, "electron_affinity_eV": null}, "ground_state": {"method": "r²SCAN+U", "program": "dft", "energy_above_hull_meV_per_atom": 0, "magnetic_order": "ferromagnetic", "kind_of_order_is_decided_in_this_method": false}, "notes_on_the_results": {"notes": ["Those differ slightly, which adds to the error of any difference between the runs, and can by itself fail a check.", "As cut, the slab seems to have an electric field inside, from a polar cut or from charge that passes between its sides, and it wasn't relaxed. Another termination of this face needn't have one. Such a field tilts a slab's levels, and makes its energy depend on its thickness. So its figures are unreliable, and none is given as a value.", "The remaining notes are on the crystal's structure and ground state.", "The magnetic order is undecided, since the lowest states are too close to rank with confidence."], "on_the_method": {"known_error": "None applies, since it gives no value."}}, "run_times": {"this_property": ["The learned potential PET-OMat, first guess at the structure, which DFT may not use (36 atoms): 9 s on 4 vCPUs (AMD EPYC).", "The learned potential PET-OMat, screening and relaxations of candidate slabs, 5 runs: from 1.8 min (at most 96 atoms, 1 face) to 6.0 min (at most 200 atoms, 7 faces) on 16 vCPUs, summing to 19 min.", "r²SCAN+U single point, 22 runs (spin-polarised): from 13 s (36 atoms, 24 k-points) to 11 min (144 atoms, 6 k-points, cell with vacuum) on 16 vCPUs, summing to 61 min.", "r²SCAN+U single point, 5 runs (108 atoms, spin-polarised, cell with vacuum): from 16 min to 34 min (both of those: 40 k-points) on 32 vCPUs (Intel Xeon), summing to 1.8 h.", "r²SCAN+U relaxation in a fixed cell, 6 runs (spin-polarised): from 74 s (36 atoms, 30 k-points, 5 steps) to 18 min (108 atoms, 6 k-points, cell with vacuum, 7 steps) on 16 vCPUs, summing to 31 min.", "r²SCAN+U single point with band energies, 3 runs (spin-polarised): from 16 s (36 atoms, 15 k-points, bands at 1 k-point) to 12 min (144 atoms, 6 k-points, bands at 17 k-points, cell with vacuum) on 16 vCPUs, summing to 18 min.", "HSE06 single point with band energies (36 atoms, 15 k-points, bands at 2 k-points, spin-polarised): 74 s on 32 vCPUs (Intel Xeon).", "HSE06 single point, 2 runs (72 atoms, 2 k-points, spin-polarised, cell with vacuum): 37 to 54 min each on 32 vCPUs (Intel Xeon).", "r²SCAN+U single point (72 atoms, 9 k-points, spin-polarised, cell with vacuum): 7.8 min on 16 vCPUs (AMD EPYC).", "r²SCAN+U single point (72 atoms, 64 k-points, spin-polarised, cell with vacuum): 47 min on 32 vCPUs (Intel Xeon).", "Together these used 169 vCPU-hours.", "These runs were for 8 cuts of its faces together."]}}